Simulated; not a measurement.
{"step": "CH2CH* → C2H2* + H*", "face": "MnP-type RhSi(011)", "about": "Part of a network of reactions for the thermal atomic layer deposition of RhSi on itself. The slab was cut from the crystal at rev-vdW-DF2's lattice (a = 5.570, b = 3.107, c = 6.393 Å), and is 7.0 Å thick, with its lowest 50% of atoms held and Si outermost. In rev-vdW-DF2 it had the lowest surface energy of 38 endings of 9 low-index faces that aren't polar, each in its smallest cell, at chemical potentials midway between those of the film's equilibria with its two neighbouring solids. In rev-vdW-DF2's tests of this slab with Cl, CO and an adatom, a finer k-mesh than the energies' moved an energy of adsorption by up to 0.02 eV (1.2%), and more held layers by 0.05 eV (3.8%), where the percentages are of those energies' mean size. The film is taken to be this form of the crystal, though it may grow in another, or be amorphous.", "method": "Plane-wave PAW DFT in our DFT code. rev-vdW-DF2 made the structures and vibrations, from starts that learned potentials proposed, and r²SCAN+rVV10, optB88-vdW and RPBE are single points on those structures. optB88-vdW is close kin to rev-vdW-DF2, so their agreement shows little, and RPBE has no dispersion, so it binds large fragments too weakly. A star marks what is adsorbed. Each fragment is alone in its cell on a clean face, where a film that grows is crowded and rough. Energies are electronic, with no zero-point energy unless they say so. The slab is Rh48Si48, with its lowest 48 atoms held, in a cell of 1.58 nm² by 25 Å, with a dipole correction. Its k-mesh is 2×2 shifted for structures and 2×2 shifted for energies, which are extrapolated from a Gaussian smearing of 0.2 eV. Each energy had a search for lower electronic states. rev-vdW-DF2's also tested for a magnet, and the other methods have spin only where it found one. Wavenumbers are with the slab held still, so by the reduced mass the stretch of a bond to one of its atoms is too low, by up to about half where that atom is much the lighter. Reactants and products are each at their lowest found, and apart, from runs that aren't among those timed here. Atoms count as bonded within 1.22 times the sum of their covalent radii plus 0.1 Å, and hollows of different stacking aren't told apart.", "search": "The learned potential PET-MAD began 18 scans and 40 guesses with the bonds half made, and refined the lowest, which it also tried at 24 other places. Another learned potential climbed from 32 copies of the lowest tops. DFT tried 3 of the lowest paths, and a lower one may exist. Moves between sites and conformers are taken to be faster than the step. One calculator jumped between all these structures, which is the likely cause of any warning on its trajectory's energy.", "known_errors": ["Against 15 barriers of small molecules on Ru, Rh, Ir and NiAl, derived from measurements (three are those of functionals that match molecular beams, one of them RPBE), the mean absolute error was 0.41 eV (46% of the mean size) in rev-vdW-DF2, 0.50 (55%) in r²SCAN+rVV10, 0.35 (39%) in optB88-vdW and 0.16 (18%) in RPBE. On average rev-vdW-DF2 put the 7 from the gas 0.56 eV (77%) too low, the 5 splittings on the surface 0.29 eV (31%) too low and the 3 recombinations 0.28 eV (22%) too high. In rev-vdW-DF2, 29 differences between them of over 0.2 eV (0.87 on average) were 58% off, and 86% had the right sign. So rev-vdW-DF2 missed our pass mark (0.2 eV and 25%, with differences under 50% off and 85% right in sign). RPBE met it. Trends between faces are barely tested. No measured case had a halogen, a precursor or a large ligand, or was on Mo or a silicide.", "A random 162 steps were searched again on PET-MAD alone, about three times as hard and from another seed. In rev-vdW-DF2 its top was over 0.1 eV lower (about 14% of a typical barrier) in 24, and that much higher in 11. Only 10 of the lower ones were converged saddles that lead to the products, and those were at most 0.5 eV lower.", "As a test of the program alone, VASP made r²SCAN+rVV10 single points on the same structures for 1099 steps of smaller fragments without spin. Its barriers differed from our DFT code's by a mean 0.004 eV (0.6% of their mean size), and by at most 0.03."], "outcome": "The top is a saddle that was converged on DFT's forces, with a negative curvature along its mode. DFT relaxations from its two sides gave the structures before and after it. Those could stop at 0.05 eV/Å, so either may be a shelf and no true minimum.", "top_above_the_reactants_eV": {"rev-vdW-DF2": 1.1, "r²SCAN+rVV10": 1.1, "optB88-vdW": 1.29, "RPBE": 1.46, "range": "0.36 eV, 29% of their mean size (0.19 eV without RPBE)"}, "reaction_energy_eV": {"rev-vdW-DF2": 0.05, "r²SCAN+rVV10": -0.02, "optB88-vdW": 0.1, "RPBE": 0.26, "range": "0.28 eV, 260% of their mean size (0.12 eV without RPBE)", "signs": "too near zero to tell"}, "rates": {"about": "By transition-state theory, at kT/h over the highest in free energy of the top and the two sides, with no tunnelling, diffusion or count of equivalent paths. Where two fragments meet, a constant is per site, and is to be multiplied by both coverages. The adsorbate's atoms vibrate harmonically on a rigid slab, with imaginary modes and those under 50 cm⁻¹ raised to that, which understates the entropy of what is loosely bound.", "°C": [200, 300, 400], "forward": {"rev-vdW-DF2_zero_point_change_to_the_top_eV": -0.15, "rev-vdW-DF2_prefactor_over_the_top_at_300_°C_per_s": "3.7e+11", "log10_rate_constant_per_s": {"rev-vdW-DF2": [1.5, 3.2, 4.5], "r²SCAN+rVV10": [1.5, 3.2, 4.5], "optB88-vdW": [-0.6, 1.5, 3.0], "RPBE": [-2.4, 0.1, 1.8], "range": [3.9, 3.1, 2.7], "range_without_RPBE": [2.1, 1.7, 1.5]}}, "backward": {"rev-vdW-DF2_zero_point_change_to_the_top_eV": -0.07, "rev-vdW-DF2_prefactor_over_the_top_at_300_°C_per_s": "9.7e+12", "log10_rate_constant_per_s": {"rev-vdW-DF2": [2.5, 4.4, 5.7], "r²SCAN+rVV10": [1.8, 3.8, 5.2], "optB88-vdW": [1.0, 3.1, 4.6], "RPBE": [1.0, 3.1, 4.6], "range": [1.5, 1.3, 1.1], "range_without_RPBE": [1.5, 1.3, 1.1]}}}, "in_rev-vdW-DF2": {"apart": {"CH2CH*": "C to 1 Si", "C2H2*": "C to 1 Rh and 1 Si (×2)", "H*": "H to 1 Si"}, "along_the_path": {"before": {"eV_against_the_top_on_the_structures_mesh": -1.09, "parting_C3–H5_Å": 1.1, "bonded": "C to 1 Rh and 1 Si; C to 1 Si"}, "top": {"eV_against_the_top_on_the_structures_mesh": 0.0, "parting_C3–H5_Å": 1.76, "bonded": "C to 1 Rh and 1 Si (×2); H to 1 Rh"}, "after": {"eV_against_the_top_on_the_structures_mesh": -0.29, "parting_C3–H5_Å": 2.46, "bonded": "C to 1 Rh and 1 Si (×2); H to 2 Rh"}}, "at_the_top": {"bonds_to_the_slab_Å": {"C1–Si(s)": [1.85], "C1–Rh(s)": [2.21], "C3–Si(s)": [1.86], "C3–Rh(s)": [2.29], "H5–Rh(s)": [1.61]}, "own_bonds_Å": {"C1–H2": 1.1, "C1–C3": 1.51, "C3–H4": 1.1}, "bader_charge_e": -1.45, "bader_charges_e": {"C1": -0.81, "H2": 0.06, "C3": -0.75, "H4": 0.06, "H5": -0.01}, "work_function_eV": {"clean": 4.84, "with_it": 4.64}, "d_band_centre_of_the_bonded_atoms_when_clean_eV": -2.06, "largest_move_of_a_slab_atom_Å": 0.25, "wavenumbers_cm-1": "602i 229 339 377 407 621 649 711 906 941 1075 1120 1890 2982 3014", "structure_Å": "C1 0.00 0.00 1.29; H2 -0.70 0.28 2.09; C3 0.66 -1.36 1.32; H4 1.23 -1.68 2.20; H5 2.30 -1.15 0.72; Rh(s) -1.02 -0.20 -0.67; Si(s) 0.98 1.11 0.18; Rh(s) 1.62 -1.18 -0.74; Si(s) -0.39 -2.41 0.21"}}, "run_times": ["a search for a fragment's poses with the learned potential PET-MAD (101 atoms): 180 s on 16 vCPUs (AMD EPYC).", "a search for a step's saddles with the learned potential PET-MAD (101 atoms): 1,323 s on 16 vCPUs (Intel Xeon).", "rev-vdW-DF2 search for a saddle and its ends in our DFT code, with the learned potential PET-MAD choosing the steps (101 atoms): 1,527 s on 16 vCPUs (AMD EPYC).", "rev-vdW-DF2 relaxation of a slab in our DFT code (96 atoms): 34 s on 16 vCPUs (AMD EPYC).", "rev-vdW-DF2 single point on a slab in our DFT code, with a search for lower electronic states, 3 runs (96 to 101 atoms): 30 to 272 s each on 16 vCPUs (AMD EPYC).", "r²SCAN+rVV10 single point on a slab in our DFT code, with a search for lower electronic states, 2 runs (96 to 101 atoms): 133 to 138 s each on 16 vCPUs (AMD EPYC).", "optB88-vdW single point on a slab in our DFT code, with a search for lower electronic states, 2 runs (96 to 101 atoms): 26 to 51 s each on 16 vCPUs (AMD EPYC).", "RPBE single point on a slab in our DFT code, with a search for lower electronic states, 2 runs (96 to 101 atoms): 19 to 36 s each on 16 vCPUs (AMD EPYC).", "searches for saddles and their ends with a learned potential, and not DFT (101 atoms): 15 s on one shared H100.", "rev-vdW-DF2 force constants of an adsorbate by finite differences in our DFT code (101 atoms): 723 s on 16 vCPUs (Intel Xeon)."]}